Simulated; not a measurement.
{"material": "A free film of tetragonal (P4₂/nmc) Hf0.5Zr0.5O2 with (101) faces, 6 layers of cations thick, at its crystal's own lattice, with 2 × (H2O taken up) on each face of the cell, doped with 1 × (2 La for Hf and 1 O vacancy) in the cell", "series": ["A free film of tetragonal (P4₂/nmc) Hf0.5Zr0.5O2 with (101) faces, 6 layers of cations thick, at its crystal's own lattice, with both faces ended alike, doped with 1 × (2 La for Hf and 1 O vacancy) in the cell. What changes is the ending.", "A free film of a compound in the phase tetragonal (P4₂/nmc) with (101) faces, 6 layers of cations thick, at its crystal's own lattice, with 2 × (H2O taken up) on each face of the cell, doped with 1 × (2 La for the host's cation and 1 O vacancy) in the cell. What changes is the compound.", "A free film of Hf0.5Zr0.5O2, 6 layers of cations thick, with 4 in each, at its crystal's own lattice, with 2 × (H2O taken up) on each face of the cell, doped with 1 × (2 La for Hf and 1 O vacancy) in the cell. What changes is the phase and its face.", "A free film of tetragonal (P4₂/nmc) Hf0.5Zr0.5O2 with (101) faces, 6 layers of cations thick, at its crystal's own lattice, with 2 × (H2O taken up) on each face of the cell, doped with 1 × (a dopant's neutral group) in the cell. What changes is the dopant."], "method": "Plane-wave PAW DFT in VASP 6.6.1, with static nuclei and a 600 eV cutoff, on a neutral periodic film of Zr12Hf10La2O51H8 with 14 Å of vacuum and a dipole correction. It was cut from the crystal's r²SCAN+rVV10 structure (indexed on a cell of 3.580, 3.580 and 5.181 Å at 90.0°, 90.0° and 90.0°), with a face of 7.159 × 7.243 Å at 60.4°. Hf and Zr fill alternate planes, which cross the film. Energies are on a 1×2 k-mesh that is shifted off Γ. Levels are on a 2×2 one with Γ, which can miss a band's edge, and so are HSE06's energies, as differences from r²SCAN+rVV10's. One-shot HSE06 is HSE06's energy and levels on r²SCAN+rVV10's orbitals, without self-consistency. There is no vibrational energy, substrate or electrode. The cell has 24 cation sites, 4 in each layer, so the dopants aren't dilute. At each depth the learned potential PET-MAD, with an electrostatic term of ours, searched their sites and surroundings, from the undoped film's r²SCAN+rVV10 structure. The dopants stay in the named layers of cations, or for an anion beside them, and anything that only balances their charge may lie about a layer further. The middle is only 2 layers under a face's, so it isn't the bulk. It is both central layers, which dopants may share, so the sign of the vacuum's step there can depend on which the search took. The faces' water and hydroxyls start as in the undoped film. Their protons may move, and their O may be replaced or taken, but they weren't otherwise searched again. A vacancy is the undoped film's site that ends empty, so one at an adsorbed water's or hydroxyl's place means that this has filled the vacancy in the lattice. A dopant may also take a Zr's place, and that Zr then takes a nearby Hf's in its layer. r²SCAN+rVV10 relaxed the lowest few, with every atom free and steps from PET-MAD, and the other functionals' values are single points on the lowest that keeps the phase, or failing that the lowest. For the solution energy the undoped film takes up 2 cations of hexagonal La2O3 and gives off 2 cations of monoclinic HfO2. By our own mark, a doped film keeps its phase if the bonds of the half of its cations that lie furthest from the dopants are, as vectors, within 0.16 Å of the undoped film's on average.", "known_errors": ["r²SCAN+rVV10's segregation energies, against 4 estimated from annealed surfaces (Y in ZrO2 and Al2O3, Ca in MgO and Mg in Al2O3): 143% off on average (our mark is 50%), and 3 are too large in size; 4 of 4 have the right sign. This missed our marks. Their trends across dopants, and the solution energies, are unchecked.", "The crystals' ionisation energies in HSE06, one-shot or self-consistent, against 9 from photoemission on oxides and GaN: 7% off on average (our mark is 10%), and 3 are too large in size; the changes between them are 71% off (mark 50%), and 24 of 27 go the right way. This missed our marks.", "A search with twice the effort, from another seed, found a lower form, by over 0.05 eV a cell, in 3 of 35 of the dopants' depths that keep their phase. The largest gain was 1.05 eV a cell, or 70% of their mean solution energy.", "With hydrogen on the faces, the levels depend on which of several nearly tied arrangements is lowest. In 33 of our first 94 watered films with several forms, those within 0.1 eV of each other differed by over 0.5 eV in the vacuum's step, and by up to 1.9 eV, or 30% of an ionisation energy.", "In PBEsol, Quantum ESPRESSO's energies for each area differ from VASP's by 1.1% on average, in 82 of our bare films.", "On average over the 306 of our bare Hf0.5Zr0.5O2 films that had both, one-shot HSE06 differs from self-consistent HSE06 by 0.2% in the energy for each area, +0.05 eV (+0.6%) in the ionisation energy and +0.13 eV (+2.4%) in the gap.", "A dopant's own empty level may be further off. One-shot gaps are wider than self-consistent ones by 10% in TiO2, 32% in CeO2, and within 5% of them in our other compounds that had both.", "A doped film often has several nearly tied forms, and which is lowest can change the vacuum's step by 1 eV, or as much as its whole size."], "doubts": ["Some of these results are doubtful; see the notes after them."], "thickness_at_the_crystal's_density_nm": 1.77, "segregation_energy_eV_per_La": {"about": "The film's energy with the dopants there, over that with them in its middle.", "in the top layer": {"r²SCAN+rVV10": -0.63, "r²SCAN": -0.536, "PBEsol": -0.513, "LDA": -0.654, "one-shot HSE06": -0.529, "methods_agree_on_the_sign": "yes"}, "in the second layer": {"r²SCAN+rVV10": -0.153, "r²SCAN": -0.094, "PBEsol": -0.164, "LDA": -0.288, "one-shot HSE06": -0.102, "methods_agree_on_the_sign": "yes"}}, "about_the_edges": "Against the vacuum beside each face. The film's own edges are its last filled and first empty levels, wherever in the film they lie.", "the_undoped_film's_own_edges_eV": {"r²SCAN+rVV10": {"top": {"ionisation_energy": 6.91, "electron_affinity": 2.35}, "bottom": {"ionisation_energy": 6.61, "electron_affinity": 2.05}, "gap": 4.56}, "one-shot HSE06": {"top": {"ionisation_energy": 7.68, "electron_affinity": 1.84}, "bottom": {"ionisation_energy": 7.38, "electron_affinity": 1.54}, "gap": 5.84}}, "about_the_sites": "Coordinations are Hoppe's effective ones, with their weighted bond lengths, and charges are Bader's. A vacancy's place is the undoped film's O site that is left over when the others are paired with the doped film's anions. Those often move so that two or more sites share the vacancy, and another of them, a few Å away, could then as well have been given.", "with_the_dopants": {"in the top layer": {"search": "PET-MAD relaxed 1203 starts, of which 172 left the phase, and r²SCAN+rVV10 relaxed 3. Of PET-MAD's starts, 9 came from the forms that like dopants or hosts take. The others ended +0.07 and +0.12 eV from this one.", "r²SCAN+rVV10_change_in_the_bonds_far_from_them_A": 0.02, "that_change_in_each_layer_from_the_top_A": [0.68, 0.39, 0.11, 0.04, 0.01, 0.01], "solution_energy_eV_per_La": {"r²SCAN+rVV10": -0.644, "r²SCAN": -0.625, "PBEsol": -0.629, "LDA": -0.709, "one-shot HSE06": -0.699, "methods_agree_on_the_sign": "yes"}, "change_from_the_undoped_film_in_the_top's_vacuum_over_the_bottom's_eV": {"r²SCAN+rVV10": -0.92, "r²SCAN": -0.93, "PBEsol": -0.87, "LDA": -0.86}, "the_film's_own_edges_eV": {"r²SCAN+rVV10": {"top": {"ionisation_energy": 5.95, "electron_affinity": 1.45}, "bottom": {"ionisation_energy": 6.57, "electron_affinity": 2.07}, "gap": 4.5}, "one-shot HSE06": {"top": {"ionisation_energy": 6.7, "electron_affinity": 0.93}, "bottom": {"ionisation_energy": 7.33, "electron_affinity": 1.55}, "gap": 5.77}}, "r²SCAN+rVV10_sites": [{"what": "La", "depth_under_the_top_layer_A": -0.12, "coordination": 7.0, "bond_A": 2.461, "bader_charge_e": 2.17}, {"what": "La", "depth_under_the_top_layer_A": -0.46, "distances_to_those_before_A": [3.63], "coordination": 6.7, "bond_A": 2.427, "bader_charge_e": 2.18}, {"what": "O vacancy", "depth_under_the_top_layer_A": 2.03, "distances_to_those_before_A": [4.11, 2.51]}]}, "in the second layer": {"search": "PET-MAD relaxed 1604 starts, of which 300 left the phase, and r²SCAN+rVV10 relaxed 5. Of PET-MAD's starts, 8 came from the forms that like dopants or hosts take. The others ended +0.00, +0.14, +0.14 and +0.24 eV from this one.", "r²SCAN+rVV10_change_in_the_bonds_far_from_them_A": 0.05, "that_change_in_each_layer_from_the_top_A": [0.5, 0.48, 0.44, 0.09, 0.03, 0.03], "solution_energy_eV_per_La": {"r²SCAN+rVV10": -0.166, "r²SCAN": -0.183, "PBEsol": -0.28, "LDA": -0.343, "one-shot HSE06": -0.272, "methods_agree_on_the_sign": "yes"}, "change_from_the_undoped_film_in_the_top's_vacuum_over_the_bottom's_eV": {"r²SCAN+rVV10": 0.61, "r²SCAN": 0.61, "PBEsol": 0.57, "LDA": 0.59}, "the_film's_own_edges_eV": {"r²SCAN+rVV10": {"top": {"ionisation_energy": 6.84, "electron_affinity": 3.23}, "bottom": {"ionisation_energy": 5.94, "electron_affinity": 2.32}, "gap": 3.62}, "one-shot HSE06": {"top": {"ionisation_energy": 7.6, "electron_affinity": 2.74}, "bottom": {"ionisation_energy": 6.69, "electron_affinity": 1.83}, "gap": 4.86}}, "r²SCAN+rVV10_sites": [{"what": "La", "depth_under_the_top_layer_A": 3.06, "coordination": 7.5, "bond_A": 2.43, "bader_charge_e": 2.14}, {"what": "La", "depth_under_the_top_layer_A": 3.05, "distances_to_those_before_A": [3.53], "coordination": 7.5, "bond_A": 2.433, "bader_charge_e": 2.14}, {"what": "O vacancy", "depth_under_the_top_layer_A": 5.23, "distances_to_those_before_A": [4.04, 4.08]}]}, "in the middle": {"search": "PET-MAD relaxed 881 starts, of which 368 left the phase, and r²SCAN+rVV10 relaxed 4. Of PET-MAD's starts, 13 came from the forms that like dopants or hosts take. The others ended -0.11 (out of the phase), +0.00 and +0.00 eV from this one.", "r²SCAN+rVV10_change_in_the_bonds_far_from_them_A": 0.08, "that_change_in_each_layer_from_the_top_A": [0.06, 0.22, 0.5, 0.32, 0.11, 0.06], "solution_energy_eV_per_La": {"r²SCAN+rVV10": -0.014, "r²SCAN": -0.089, "PBEsol": -0.116, "LDA": -0.055, "one-shot HSE06": -0.17, "methods_agree_on_the_sign": "too close to tell"}, "change_from_the_undoped_film_in_the_top's_vacuum_over_the_bottom's_eV": {"r²SCAN+rVV10": -0.04, "r²SCAN": -0.04, "PBEsol": -0.03, "LDA": -0.03}, "the_film's_own_edges_eV": {"r²SCAN+rVV10": {"top": {"ionisation_energy": 6.85, "electron_affinity": 2.82}, "bottom": {"ionisation_energy": 6.59, "electron_affinity": 2.56}, "gap": 4.03}, "one-shot HSE06": {"top": {"ionisation_energy": 7.62, "electron_affinity": 2.34}, "bottom": {"ionisation_energy": 7.36, "electron_affinity": 2.08}, "gap": 5.28}}, "r²SCAN+rVV10_sites": [{"what": "La", "depth_under_the_top_layer_A": 9.17, "coordination": 7.7, "bond_A": 2.442, "bader_charge_e": 2.15}, {"what": "La", "depth_under_the_top_layer_A": 6.03, "distances_to_those_before_A": [3.84], "coordination": 7.8, "bond_A": 2.441, "bader_charge_e": 2.15}, {"what": "O vacancy", "depth_under_the_top_layer_A": 5.64, "distances_to_those_before_A": [4.03, 4.17]}]}}, "r²SCAN+rVV10_structure_with_the_dopants_in_the_top_layer": {"cell_A": [[7.159, 0.0, 0.0], [3.58, 6.297, 0.0], [0.0, 0.0, 34.8]], "fractional_positions": {"H": "0.3935 0.2041 0.7985; 0.4293 0.3580 0.7716; 0.8348 0.0358 0.7633; 0.2258 0.7223 0.7583; 0.4916 0.0256 0.2199; 0.9958 0.0254 0.2198; 0.5643 0.3851 0.2018; 0.0670 0.3805 0.2015", "O": "0.4884 0.2060 0.7791; 0.3064 0.5836 0.7463; 0.9395 0.9391 0.7452; 0.0951 0.2386 0.7281; 0.6040 0.7320 0.7281; 0.6350 0.2755 0.7110; 0.2626 0.8993 0.6798; 0.2565 0.4622 0.6722; 0.8306 0.8873 0.6708; 0.8138 0.4451 0.6701; 0.4440 0.0844 0.6329; 0.4628 0.6037 0.6321; 0.9664 0.0995 0.6300; 0.6151 0.2662 0.5965; 0.0839 0.3492 0.5957; 0.1083 0.7321 0.5944; 0.6722 0.7353 0.5924; 0.2699 0.9601 0.5596; 0.7832 0.9566 0.5512; 0.7943 0.4016 0.5479; 0.3105 0.4089 0.5462; 0.9466 0.6149 0.5149; 0.4380 0.6412 0.5133; 0.4652 0.0586 0.5064; 0.9899 0.0597 0.5056; 0.6110 0.2862 0.4713; 0.1153 0.2892 0.4712; 0.1418 0.7226 0.4642; 0.6473 0.7257 0.4635; 0.2814 0.9492 0.4300; 0.7799 0.9546 0.4294; 0.8161 0.3799 0.4214; 0.3172 0.3807 0.4209; 0.4510 0.6139 0.3872; 0.9496 0.6126 0.3868; 0.4843 0.0421 0.3784; 0.9862 0.0430 0.3781; 0.6202 0.2725 0.3458; 0.1197 0.2735 0.3452; 0.1595 0.6959 0.3361; 0.6583 0.6958 0.3360; 0.7900 0.9343 0.3012; 0.2899 0.9337 0.3009; 0.3294 0.3557 0.2905; 0.8280 0.3557 0.2903; 0.9610 0.5912 0.2589; 0.4603 0.5920 0.2586; 0.5109 0.9952 0.2471; 0.0079 0.9952 0.2471; 0.1366 0.2417 0.2129; 0.6351 0.2444 0.2124", "La": "0.9695 0.6027 0.7175; 0.4544 0.0840 0.7078", "Zr": "0.4869 0.5825 0.6961; 0.9471 0.1214 0.6958; 0.2918 0.9183 0.6180; 0.7785 0.9457 0.6144; 0.1248 0.2640 0.5313; 0.6250 0.2568 0.5292; 0.4607 0.5916 0.4466; 0.9641 0.5855 0.4458; 0.8005 0.9120 0.3605; 0.3017 0.9097 0.3601; 0.1421 0.2289 0.2705; 0.6427 0.2278 0.2699", "Hf": "0.3025 0.4219 0.6160; 0.7837 0.4210 0.6119; 0.1230 0.7592 0.5324; 0.6312 0.7600 0.5317; 0.9665 0.0827 0.4470; 0.4631 0.0838 0.4469; 0.8065 0.3998 0.3629; 0.3067 0.3995 0.3626; 0.1520 0.7089 0.2788; 0.6521 0.7085 0.2788"}}, "notes_on_the_results": {"doubts": ["With the host's own atoms put back, the film with the dopants in the top layer relaxes in PET-MAD to 0.59 eV over the undoped film, so its values probably include a lasting rearrangement of the host or its protons.", "The film with the dopants in the middle is only metastable. Another, in which the bonds far from them change by 0.17 Å, lies 0.11 eV a cell lower in r²SCAN+rVV10. No barrier towards the lower film was calculated, so this one may only rest on a shoulder on the way there.", "With the dopants in the middle, a lower form only narrowly fails our mark for keeping the phase, so the values that count from there shouldn't be compared with like films'.", "The undoped film may have such a lower form too, whether or not its own record has found one, so this doesn't show that the dopants cause it."]}, "run_times": ["a crystal's r²SCAN+rVV10 relaxation in VASP, with steps from PET-MAD, 2 runs (12 atoms): 246 to 473 s each on 16 vCPUs (AMD EPYC).", "a search of the faces with the learned potential PET-MAD, 4 runs (72 to 84 atoms): 333 to 1,520 s each on 16 vCPUs (AMD EPYC).", "a film's r²SCAN+rVV10 relaxation in VASP, with steps from PET-MAD, 31 runs (72 to 84 atoms): 1,018 to 6,415 s each on 16 vCPUs (AMD EPYC, Intel Xeon).", "a search of the dopants' sites with the learned potential PET-MAD, 16 runs (83 atoms): 450 to 1,209 s each on 32 vCPUs (AMD EPYC, Intel Xeon).", "a search of the dopants' sites with the learned potential PET-MAD, 7 runs (83 atoms): 64 to 446 s each on 8 vCPUs (AMD EPYC, Intel Xeon).", "a film's single points in VASP, in r²SCAN+rVV10, r²SCAN, PBEsol and the LDA, with Bader's charges by critic2, 4 runs (83 to 84 atoms): 1,647 to 3,193 s each on 16 vCPUs (AMD EPYC, Intel Xeon).", "a film's one-shot HSE06 single point in VASP, after one in r²SCAN+rVV10, 4 runs (83 to 84 atoms): 1,626 to 2,175 s each on 32 vCPUs (AMD EPYC, Intel Xeon).", "a crystal's single points in VASP, in r²SCAN+rVV10, r²SCAN, PBEsol and the LDA, with Bader's charges by critic2, 2 runs (5 to 12 atoms): 186 to 261 s each on 8 vCPUs (AMD EPYC).", "a crystal's one-shot HSE06 single point in VASP, after one in r²SCAN+rVV10, 3 runs (5 to 12 atoms): 135 to 313 s each on 8 vCPUs (AMD EPYC).", "a crystal's r²SCAN+rVV10 relaxation in VASP, with steps from PET-MAD (5 atoms): 461 s on 8 vCPUs (AMD EPYC).", "a crystal's single points in VASP, in r²SCAN+rVV10, r²SCAN, PBEsol and the LDA, with Bader's charges by critic2 (12 atoms): 176 s on 16 vCPUs (AMD EPYC)."]}